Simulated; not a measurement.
{"formula": "MgVPt6", "space_group": "P4/mmm", "property": "electric field gradients and quadrupole couplings", "method": {"name": "r²SCAN", "program": "dft", "known_error": "These runs use the DFT code's usual PAW data, as the ground state did."}, "notes": ["The gradients are for atoms at rest. Vzz is the tensor's principal value of largest size. A coupling is the size of eQVzz/h, for the isotope's tabulated quadrupole moment Q (Stone, IAEA, INDC(NDS)-0833, 2021). A site's number counts its element's sites in the structure's order.", "Spin–orbit coupling is left out, which can move the gradients at and beside Pt. In our tests it moved some heavy elements' by next to nothing, and Bi's in Bi₂Se₃ by over half.", "The gradients are those of the magnetic state, whose order, uneven filling of the orbitals or slight distortion can give a site a gradient or an asymmetry that the structure's symmetry forbids. Where it makes a site's atoms differ, the largest is given. An NQR line leaves out the hyperfine field of that order, which would split it.", "The remaining notes are on the crystal's structure and ground state.", "r²SCAN can give a metal moments that are too large, or that the real one lacks, and can choose the wrong order."], "caution": "Some of these results are doubtful; see the notes after them.", "values": {"sites": {"Mg": {"Vzz_1e21_V_per_m2": 0.27, "asymmetry": 0.0, "isotope": "25Mg", "quadrupole_coupling_size_MHz": 1.32, "highest_NQR_line_MHz": 0.395}, "V": {"Vzz_1e21_V_per_m2": -2.14, "asymmetry": 0.0, "isotope": "51V", "quadrupole_coupling_size_MHz": 2.69, "highest_NQR_line_MHz": 0.576}, "Pt1": {"Vzz_1e21_V_per_m2": -4.41, "asymmetry": 0.0, "Vzz_axis": "along c"}, "Pt2": {"Vzz_1e21_V_per_m2": -8.13, "asymmetry": 0.0, "Vzz_axis": "along c"}, "Pt3": {"Vzz_1e21_V_per_m2": -7.15, "asymmetry": 0.11, "Vzz_axis": "at right angles to c"}}}, "structure": {"cell": {"a": 3.906, "c": 7.817}, "sites": [["Mg", "1a", 0, 0, 0], ["V", "1b", 0, 0, 0.5], ["Pt", "1c", 0.5, 0.5, 0], ["Pt", "1d", 0.5, 0.5, 0.5], ["Pt", "4i", 0, 0.5, 0.2572]], "relaxed_in": "r²SCAN", "starting_structure": "a calculated one from the Alexandria database"}, "ground_state": {"method": "r²SCAN", "program": "dft", "energy_above_hull_meV_per_atom": 0, "magnetic_order": "antiferromagnetic"}, "notes_on_the_results": {"notes": ["By Löwdin's projections in the DFT code, Pt1's d orbitals hold 9.12 electrons, and dxy + dx²−y² − (dxz + dyz)/2 − dz² is +0.16, with z along the axis of Vzz; Pt2's d orbitals hold 8.93 electrons, and dxy + dx²−y² − (dxz + dyz)/2 − dz² is +0.01, with z along the axis of Vzz; Pt3's d orbitals hold 9.00 electrons, and dxy + dx²−y² − (dxz + dyz)/2 − dz² is +0.07, with z along the axis of Vzz. These counts move charge from anions to cations, so they compare only between sites with like neighbours, and to about 0.03 electron. A positive imbalance makes Vzz more positive, but uneven p orbitals, which aren't counted, often outweigh it.", "The gradient at Pt1, Pt2 and Pt3 is what is left of large parts that cancel.", "At Mg and V, a coarser mesh of k-points may change the gradient by up to a quarter, or by 0.04 × 10²¹ V/m² where it is small.", "We haven't compared a gradient at Pt1, Pt2 and Pt3 with measurement, so the known error doesn't cover it."]}, "run_times": {"this_property": ["r²SCAN single point with electric field gradients (16 atoms, 768 k-points, spin-polarised): 2.3 min on 16 vCPUs (Intel Xeon).", "r²SCAN single point with electric field gradients on a coarser k-mesh as a check (16 atoms, 392 k-points, spin-polarised): 3.9 min on 4 vCPUs (Intel Xeon).", "r²SCAN single point (16 atoms, 392 k-points, spin-polarised): 41 s on 16 vCPUs (AMD EPYC).", "Together these used 63 vCPU-minutes."]}}